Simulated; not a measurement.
{"material": "amorphous BLaO₃ on GaSb", "family": "amorphous insulators on silicon, germanium and other cubic channels", "design": {"channel": "GaSb", "host": "La", "guest": "B", "share": 0.5, "nitrogen": 0}, "what": "one periodic stack of amorphous BLaO₃ and GaSb(001), with two interfaces", "formula": "Ga48La32B32O108Sb40", "method": "A stack is periodic, with two abrupt interfaces on GaSb(001), and has no native oxide, interlayer, hydrogen or fixed charge. Both of the channel's faces end in Ga. The insulator has just enough extra anions to take the electrons of the faces' cut bonds. The insulator was melted and quenched between the faces by the learned potential PET-MAD, with every mass set to 25 u, under restraints that keep the channel whole, its back bonds free of anions, the anions apart and the film unpolarised. Then r²SCAN relaxed it for up to about eight steps at one k-point, with the channel's inner planes held, and lined up the two sides by the potentials at their atoms. The insulator's edges are medians over 6 cells of the glass alone, which PET-MAD quenched and r²SCAN relaxed. They are from PBE0 with 1/ε∞ of exact exchange, in one snapshot of PET-MAD's zero-point and 300 K vibrations. The channel's edges are HSE06's at r²SCAN's lattice, with the valence edge raised as spin–orbit coupling raises r²SCAN's. The code is our DFT code, but for the channel's lattice and spin–orbit shift and the glass's ε∞, which are VASP's.", "check_against_measurements": {"summary": "This method failed its check, against internal photoemission from one group on 12 channels and photoemission from seven groups on silicon. Between channels, a change in the insulator's conduction edge over the channel's valence edge was 0.68 eV off (root mean square), where 0.5 was allowed and predicting no change gives 0.70. A change of insulator was 0.69 eV off for electrons, against 0.64, and 0.87 for holes, against 0.92. Without silica, both were about twice as far off as predicting no change. Against internal photoemission, the conduction edges of insulators other than silica lay 0.5 eV too low on silicon, on average, and 0.5 eV too high on germanium. Barriers for holes were 0.7 eV too high on average, and Al₂O₃'s and HfO₂'s on silicon 0.9 to 2.3 eV too high. Nine of the alloy channels weren't compared, SiGe among them. The channel's gap, which the barrier for electrons subtracts, is unchecked, as are the density, the permittivity and the bonds.", "properties": {}}, "caveats": ["The potential feels no long-range field, and it sets where the ions near the interface end up, and so the interface's dipole. Melting eight pairs again in r²SCAN moved their mean barriers by up to 0.7 eV, and the standard errors leave that out.", "A stack has a gap if r²SCAN gives it over 0.3 eV at its one k-point. The others are averaged in, and the mean is unsound if they are the majority.", "By our own rule, a cell is partly crystallised if its cations' strongest Bragg peak is over half a perfect crystal's. Glassy ones have 0.15 to 0.4 of it, and some lie between.", "The hybrid's gaps of these glasses can miss those of real films by about 2 eV either way. Silica's is 9.9 eV against a measured 8.9 (Afanas'ev and Stesmans, 2000)."], "this_stack": {"electron_barrier_ev": 3.342, "hole_barrier_ev": 2.915, "r2scan_gap_at_one_k_point_ev": 0.18}, "mean_of_all_stacks": {"electron_barrier_ev": 3.051, "hole_barrier_ev": 3.205, "percent_with_a_gap": 90.0}, "partly_crystallised": false, "strongest_bragg_peak_of_the_cations": 0.131, "mean_atom_of_the_channel_faces": {"bonds_to_insulator_anions": 1.875, "bonds_to_insulator_cations": 0.0, "bonds_along_the_face": 0.125, "share_with_under_four_bonds": 0.0}, "largest_force_left_ev_angstrom": 0.176, "quench_ps": 13.8, "structure_from_learned_potential": {"lattice_angstrom": [[12.272, 0.0, 0.0], [0.0, 12.272, 0.0], [0.0, 0.0, 34.215]], "sites_fractional": [["Ga", 0.9766, 0.983, 0.4487], ["Ga", 0.236, 0.2275, 0.4513], ["Ga", 0.9912, 0.4914, 0.4415], ["Ga", 0.175, 0.7013, 0.45], ["Ga", 0.5323, 0.9895, 0.4506], ["Ga", 0.7939, 0.2944, 0.437], ["Ga", 0.4972, 0.4848, 0.4507], ["Ga", 0.7786, 0.7832, 0.4529], ["Sb", 0.134, 0.3701, 0.4042], ["Sb", 0.3786, 0.1115, 0.4082], ["Sb", 0.1174, 0.8706, 0.4047], ["Sb", 0.3696, 0.631, 0.4124], ["Sb", 0.6258, 0.3806, 0.4012], ["Sb", 0.8827, 0.1271, 0.4003], ["Sb", 0.6405, 0.8734, 0.4016], ["Sb", 0.8674, 0.6303, 0.4042], ["Ga", 0.0072, 0.2528, 0.3577], ["Ga", 0.2501, 0.9981, 0.3604], ["Ga", 0.996, 0.749, 0.3584], ["Ga", 0.2567, 0.5031, 0.3609], ["Ga", 0.4962, 0.245, 0.3607], ["Ga", 0.7544, 0.0057, 0.3568], ["Ga", 0.4975, 0.7494, 0.3612], ["Ga", 0.7494, 0.5048, 0.3577], ["Sb", 0.125, 0.125, 0.3138], ["Sb", 0.375, 0.375, 0.3138], ["Sb", 0.125, 0.625, 0.3138], ["Sb", 0.375, 0.875, 0.3138], ["Sb", 0.625, 0.125, 0.3138], ["Sb", 0.875, 0.375, 0.3138], ["Sb", 0.625, 0.625, 0.3138], ["Sb", 0.875, 0.875, 0.3138], ["Ga", 0.0, 0.0, 0.269], ["Ga", 0.25, 0.25, 0.269], ["Ga", 0.0, 0.5, 0.269], ["Ga", 0.25, 0.75, 0.269], ["Ga", 0.5, 0.0, 0.269], ["Ga", 0.75, 0.25, 0.269], ["Ga", 0.5, 0.5, 0.269], ["Ga", 0.75, 0.75, 0.269], ["Sb", 0.125, 0.375, 0.2242], ["Sb", 0.375, 0.125, 0.2242], ["Sb", 0.125, 0.875, 0.2242], ["Sb", 0.375, 0.625, 0.2242], ["Sb", 0.625, 0.375, 0.2242], ["Sb", 0.875, 0.125, 0.2242], ["Sb", 0.625, 0.875, 0.2242], ["Sb", 0.875, 0.625, 0.2242], ["Ga", 0.0, 0.25, 0.1793], ["Ga", 0.25, 0.0, 0.1793], ["Ga", 0.0, 0.75, 0.1793], ["Ga", 0.25, 0.5, 0.1793], ["Ga", 0.5, 0.25, 0.1793], ["Ga", 0.75, 0.0, 0.1793], ["Ga", 0.5, 0.75, 0.1793], ["Ga", 0.75, 0.5, 0.1793], ["Sb", 0.125, 0.125, 0.1345], ["Sb", 0.375, 0.375, 0.1345], ["Sb", 0.125, 0.625, 0.1345], ["Sb", 0.375, 0.875, 0.1345], ["Sb", 0.625, 0.125, 0.1345], ["Sb", 0.875, 0.375, 0.1345], ["Sb", 0.625, 0.625, 0.1345], ["Sb", 0.875, 0.875, 0.1345], ["Ga", 0.0021, 0.001, 0.0891], ["Ga", 0.2552, 0.2446, 0.0884], ["Ga", 0.0048, 0.4917, 0.0937], ["Ga", 0.2545, 0.752, 0.089], ["Ga", 0.5025, 0.9988, 0.0875], ["Ga", 0.7505, 0.2476, 0.0899], ["Ga", 0.5014, 0.4997, 0.0878], ["Ga", 0.7404, 0.7567, 0.0897], ["Sb", 0.1276, 0.3741, 0.0478], ["Sb", 0.3822, 0.1234, 0.0407], ["Sb", 0.1311, 0.8803, 0.0451], ["Sb", 0.3814, 0.6319, 0.0427], ["Sb", 0.6336, 0.3749, 0.0443], ["Sb", 0.8774, 0.1273, 0.0452], ["Sb", 0.6194, 0.8729, 0.0396], ["Sb", 0.8819, 0.6283, 0.0564], ["Ga", 0.9746, 0.2852, 0.0027], ["Ga", 0.2715, 0.98, 0.9959], ["Ga", 0.0525, 0.6949, 0.0182], ["Ga", 0.1975, 0.555, 0.0136], ["Ga", 0.5261, 0.2363, 0.997], ["Ga", 0.7853, 0.9687, 0.0029], ["Ga", 0.4683, 0.7788, 0.9884], ["Ga", 0.7937, 0.4905, 0.009], ["O", 0.3483, 0.837, 0.6942], ["B", 0.2087, 0.0906, 0.9168], ["O", 0.3442, 0.8583, 0.9776], ["O", 0.8913, 0.39, 0.4628], ["O", 0.4612, 0.3298, 0.9628], ["O", 0.5833, 0.119, 0.4742], ["O", 0.8448, 0.1642, 0.8414], ["O", 0.9957, 0.8747, 0.8621], ["La", 0.2165, 0.5454, 0.7478], ["O", 0.5605, 0.854, 0.5768], ["O", 0.8169, 0.448, 0.7481], ["O", 0.3401, 0.424, 0.7118], ["O", 0.9609, 0.1699, 0.7073], ["B", 0.7583, 0.4951, 0.9347], ["B", 0.3292, 0.0492, 0.7416], ["O", 0.2571, 0.0425, 0.8858], ["B", 0.6399, 0.2362, 0.6781], ["O", 0.6852, 0.9911, 0.5999], ["B", 0.3748, 0.4873, 0.6818], ["B", 0.986, 0.8511, 0.5812], ["B", 0.0025, 0.8027, 0.8936], ["O", 0.9737, 0.0584, 0.4968], ["O", 0.8789, 0.8564, 0.9906], ["B", 0.9986, 0.4764, 0.582], ["O", 0.4106, 0.6303, 0.5738], ["La", 0.8089, 0.3163, 0.8893], ["B", 0.9509, 0.0597, 0.699], ["La", 0.1278, 0.8604, 0.721], ["O", 0.1275, 0.4901, 0.6802], ["B", 0.0607, 0.2455, 0.9245], ["La", 0.5216, 0.5187, 0.9447], ["O", 0.4191, 0.3908, 0.9005], ["O", 0.5143, 0.046, 0.5754], ["O", 0.9986, 0.5092, 0.731], ["O", 0.7036, 0.0958, 0.5286], ["O", 0.584, 0.5574, 0.7547], ["O", 0.3249, 0.276, 0.821], ["La", 0.9466, 0.2264, 0.638], ["B", 0.2557, 0.8197, 0.5188], ["La", 0.1621, 0.3427, 0.8474], ["B", 0.5458, 0.4913, 0.648], ["La", 0.4181, 0.2452, 0.7103], ["O", 0.9046, 0.0281, 0.6644], ["La", 0.1851, 0.6391, 0.6355], ["O", 0.4778, 0.2689, 0.7747], ["O", 0.5825, 0.5799, 0.6681], ["O", 0.1957, 0.4989, 0.8947], ["B", 0.2507, 0.5282, 0.9284], ["O", 0.0229, 0.5702, 0.6025], ["O", 0.4875, 0.8215, 0.7419], ["O", 0.39, 0.3841, 0.4624], ["La", 0.6456, 0.3785, 0.7772], ["O", 0.0162, 0.2115, 0.9584], ["B", 0.9257, 0.8004, 0.9615], ["O", 0.6727, 0.9039, 0.8853], ["O", 0.5604, 0.4989, 0.5011], ["O", 0.7461, 0.2285, 0.4829], ["O", 0.205, 0.0418, 0.9528], ["B", 0.4368, 0.3007, 0.9228], ["B", 0.0512, 0.1403, 0.4972], ["La", 0.6438, 0.1995, 0.59], ["O", 0.9254, 0.8368, 0.9224], ["O", 0.8441, 0.5068, 0.9092], ["O", 0.755, 0.7879, 0.6658], ["O", 0.081, 0.8, 0.5918], ["O", 0.3418, 0.5899, 0.6739], ["O", 0.0652, 0.7336, 0.6742], ["O", 0.4524, 0.4356, 0.6565], ["O", 0.6163, 0.3117, 0.7075], ["O", 0.0413, 0.2263, 0.5226], ["O", 0.2751, 0.1468, 0.7441], ["O", 0.1902, 0.5041, 0.9621], ["O", 0.3635, 0.7168, 0.8589], ["O", 0.4331, 0.1202, 0.8158], ["La", 0.4988, 0.722, 0.6254], ["La", 0.0396, 0.6639, 0.536], ["O", 0.6771, 0.0729, 0.8319], ["O", 0.7017, 0.9102, 0.7354], ["B", 0.3911, 0.3279, 0.4961], ["O", 0.3995, 0.5942, 0.78], ["O", 0.2044, 0.4872, 0.811], ["O", 0.4914, 0.9084, 0.8236], ["O", 0.739, 0.5658, 0.9655], ["La", 0.2311, 0.0785, 0.8157], ["O", 0.2613, 0.9191, 0.5345], ["O", 0.5311, 0.7089, 0.9485], ["La", 0.3655, 0.5268, 0.8497], ["O", 0.4709, 0.3346, 0.5248], ["O", 0.6295, 0.142, 0.9789], ["La", 0.3934, 0.0597, 0.5232], ["B", 0.4132, 0.2268, 0.8045], ["O", 0.3066, 0.2542, 0.5017], ["B", 0.8844, 0.5241, 0.7327], ["O", 0.1509, 0.1902, 0.9085], ["La", 0.171, 0.9892, 0.5968], ["O", 0.9827, 0.7062, 0.9689], ["La", 0.757, 0.4363, 0.677], ["O", 0.9044, 0.4097, 0.9857], ["O", 0.7005, 0.1594, 0.9118], ["B", 0.5132, 0.6092, 0.7804], ["La", 0.5092, 0.0515, 0.878], ["O", 0.4378, 0.1958, 0.9125], ["O", 0.4862, 0.9068, 0.4921], ["O", 0.9813, 0.9888, 0.7284], ["O", 0.786, 0.5411, 0.6184], ["La", 0.7197, 0.9672, 0.6706], ["O", 0.0702, 0.7198, 0.8971], ["O", 0.1362, 0.1287, 0.4714], ["O", 0.4331, 0.0487, 0.7265], ["B", 0.5851, 0.9627, 0.5836], ["La", 0.3548, 0.7905, 0.7943], ["O", 0.3165, 0.8121, 0.6257], ["O", 0.7468, 0.1949, 0.7826], ["O", 0.9781, 0.9606, 0.5763], ["O", 0.5302, 0.4497, 0.8265], ["La", 0.8619, 0.3273, 0.5311], ["O", 0.9462, 0.41, 0.6738], ["O", 0.168, 0.7814, 0.4979], ["O", 0.9579, 0.4926, 0.5444], ["O", 0.2178, 0.6205, 0.5618], ["B", 0.6766, 0.1459, 0.4942], ["La", 0.02, 0.5443, 0.9266], ["B", 0.0783, 0.9066, 0.8347], ["O", 0.7172, 0.7774, 0.502], ["La", 0.5558, 0.7634, 0.873], ["O", 0.6354, 0.6262, 0.584], ["B", 0.7508, 0.1467, 0.8184], ["O", 0.8211, 0.2303, 0.5859], ["O", 0.6548, 0.365, 0.5425], ["O", 0.5877, 0.5553, 0.8806], ["O", 0.7401, 0.2412, 0.6602], ["O", 0.0467, 0.9834, 0.8085], ["O", 0.4433, 0.8973, 0.9034], ["O", 0.7074, 0.4209, 0.8469], ["O", 0.7715, 0.0328, 0.9545], ["La", 0.2793, 0.8331, 0.9031], ["La", 0.5701, 0.9984, 0.7749], ["B", 0.0269, 0.4669, 0.6926], ["O", 0.6144, 0.4517, 0.6187], ["La", 0.8975, 0.6956, 0.6425], ["O", 0.1031, 0.1635, 0.6114], ["La", 0.8141, 0.9944, 0.8846], ["O", 0.3385, 0.7418, 0.526], ["La", 0.1788, 0.2719, 0.5665], ["B", 0.2975, 0.8682, 0.659], ["O", 0.1985, 0.727, 0.7581], ["La", 0.5496, 0.7311, 0.5228], ["B", 0.6099, 0.477, 0.8526], ["O", 0.2822, 0.1223, 0.5698], ["La", 0.9551, 0.138, 0.7762], ["O", 0.8841, 0.8799, 0.4709], ["O", 0.0898, 0.2101, 0.8096], ["La", 0.8182, 0.9428, 0.5348], ["O", 0.3424, 0.5866, 0.9288], ["O", 0.5527, 0.6887, 0.8048], ["O", 0.6927, 0.4049, 0.9324], ["O", 0.1839, 0.8765, 0.8387], ["La", 0.6646, 0.7264, 0.7239], ["O", 0.2171, 0.9434, 0.6633], ["O", 0.5375, 0.8496, 0.6765], ["O", 0.2823, 0.9609, 0.7608], ["O", 0.8975, 0.7843, 0.5722], ["B", 0.5676, 0.4025, 0.5229], ["B", 0.3196, 0.6587, 0.5544], ["O", 0.8384, 0.6048, 0.7094], ["B", 0.6968, 0.1173, 0.9487], ["O", 0.0768, 0.5958, 0.4699], ["B", 0.4576, 0.843, 0.7045], ["B", 0.6826, 0.5457, 0.6038], ["O", 0.018, 0.3309, 0.9028], ["O", 0.0218, 0.3727, 0.5931], ["O", 0.5629, 0.1674, 0.6639]]}, "structure_after_r2scan": {"lattice_angstrom": [[12.272, 0.0, 0.0], [0.0, 12.272, 0.0], [0.0, 0.0, 34.215]], "sites_fractional": [["Ga", 0.9652, 0.9845, 0.4518], ["Ga", 0.2406, 0.2255, 0.4517], ["Ga", 0.9889, 0.4934, 0.4423], ["Ga", 0.1726, 0.7046, 0.4515], ["Ga", 0.524, 0.9946, 0.448], ["Ga", 0.7922, 0.2869, 0.4386], ["Ga", 0.4938, 0.4847, 0.4509], ["Ga", 0.7706, 0.7897, 0.454], ["Sb", 0.1345, 0.371, 0.4055], ["Sb", 0.3754, 0.1136, 0.4055], ["Sb", 0.1098, 0.8726, 0.4063], ["Sb", 0.3661, 0.6305, 0.4127], ["Sb", 0.6261, 0.3789, 0.4023], ["Sb", 0.8822, 0.1263, 0.3997], ["Sb", 0.6349, 0.8736, 0.4004], ["Sb", 0.8645, 0.6343, 0.4048], ["Ga", 0.0091, 0.2535, 0.3586], ["Ga", 0.2459, 0.9955, 0.361], ["Ga", 0.995, 0.7484, 0.3591], ["Ga", 0.2559, 0.5022, 0.3617], ["Ga", 0.4972, 0.2456, 0.361], ["Ga", 0.7527, 0.0039, 0.3574], ["Ga", 0.4958, 0.7469, 0.3616], ["Ga", 0.749, 0.5045, 0.3589], ["Sb", 0.125, 0.125, 0.3138], ["Sb", 0.375, 0.375, 0.3138], ["Sb", 0.125, 0.625, 0.3138], ["Sb", 0.375, 0.875, 0.3138], ["Sb", 0.625, 0.125, 0.3138], ["Sb", 0.875, 0.375, 0.3138], ["Sb", 0.625, 0.625, 0.3138], ["Sb", 0.875, 0.875, 0.3138], ["Ga", 0.0, 0.0, 0.269], ["Ga", 0.25, 0.25, 0.269], ["Ga", 0.0, 0.5, 0.269], ["Ga", 0.25, 0.75, 0.269], ["Ga", 0.5, 0.0, 0.269], ["Ga", 0.75, 0.25, 0.269], ["Ga", 0.5, 0.5, 0.269], ["Ga", 0.75, 0.75, 0.269], ["Sb", 0.125, 0.375, 0.2242], ["Sb", 0.375, 0.125, 0.2242], ["Sb", 0.125, 0.875, 0.2242], ["Sb", 0.375, 0.625, 0.2242], ["Sb", 0.625, 0.375, 0.2242], ["Sb", 0.875, 0.125, 0.2242], ["Sb", 0.625, 0.875, 0.2242], ["Sb", 0.875, 0.625, 0.2242], ["Ga", 0.0, 0.25, 0.1793], ["Ga", 0.25, 0.0, 0.1793], ["Ga", 0.0, 0.75, 0.1793], ["Ga", 0.25, 0.5, 0.1793], ["Ga", 0.5, 0.25, 0.1793], ["Ga", 0.75, 0.0, 0.1793], ["Ga", 0.5, 0.75, 0.1793], ["Ga", 0.75, 0.5, 0.1793], ["Sb", 0.125, 0.125, 0.1345], ["Sb", 0.375, 0.375, 0.1345], ["Sb", 0.125, 0.625, 0.1345], ["Sb", 0.375, 0.875, 0.1345], ["Sb", 0.625, 0.125, 0.1345], ["Sb", 0.875, 0.375, 0.1345], ["Sb", 0.625, 0.625, 0.1345], ["Sb", 0.875, 0.875, 0.1345], ["Ga", 0.0021, 0.0019, 0.0889], ["Ga", 0.2548, 0.2438, 0.0878], ["Ga", 0.0056, 0.491, 0.0931], ["Ga", 0.2547, 0.7522, 0.0887], ["Ga", 0.5024, 0.9985, 0.0869], ["Ga", 0.7502, 0.2474, 0.0896], ["Ga", 0.5015, 0.5004, 0.0873], ["Ga", 0.7399, 0.7557, 0.0892], ["Sb", 0.1269, 0.3725, 0.0457], ["Sb", 0.3788, 0.1208, 0.0397], ["Sb", 0.1301, 0.88, 0.0443], ["Sb", 0.38, 0.6315, 0.0412], ["Sb", 0.6329, 0.3751, 0.0433], ["Sb", 0.877, 0.1272, 0.0441], ["Sb", 0.6169, 0.8696, 0.0381], ["Sb", 0.8802, 0.6261, 0.0548], ["Ga", 0.9735, 0.2837, 0.0002], ["Ga", 0.269, 0.9776, 0.9936], ["Ga", 0.0514, 0.6954, 0.0177], ["Ga", 0.1956, 0.5544, 0.012], ["Ga", 0.52, 0.2377, 0.9972], ["Ga", 0.7853, 0.9654, 0.0034], ["Ga", 0.4637, 0.7779, 0.9851], ["Ga", 0.7924, 0.4885, 0.0067], ["O", 0.3466, 0.8314, 0.6948], ["B", 0.201, 0.0844, 0.916], ["O", 0.3391, 0.8564, 0.9738], ["O", 0.8913, 0.3862, 0.4615], ["O", 0.4566, 0.3302, 0.9618], ["O", 0.6015, 0.1229, 0.4583], ["O", 0.8369, 0.1537, 0.8407], ["O", 0.9817, 0.8668, 0.8576], ["La", 0.208, 0.5362, 0.7428], ["O", 0.5371, 0.8681, 0.5779], ["O", 0.8055, 0.4452, 0.7503], ["O", 0.3215, 0.4044, 0.704], ["O", 0.9449, 0.178, 0.7069], ["B", 0.7556, 0.4954, 0.933], ["B", 0.3156, 0.0431, 0.7408], ["O", 0.2509, 0.0293, 0.8866], ["B", 0.6394, 0.2451, 0.676], ["O", 0.6812, 0.9923, 0.5975], ["B", 0.3506, 0.4719, 0.6744], ["B", 0.9793, 0.8661, 0.5832], ["B", 0.9918, 0.7969, 0.89], ["O", 0.9738, 0.0689, 0.4978], ["O", 0.8812, 0.8567, 0.9889], ["B", 0.9764, 0.4901, 0.5793], ["O", 0.3895, 0.6407, 0.5791], ["La", 0.7994, 0.3083, 0.8906], ["B", 0.9272, 0.0713, 0.6949], ["La", 0.1029, 0.859, 0.7254], ["O", 0.1035, 0.4944, 0.6775], ["B", 0.0515, 0.2373, 0.921], ["La", 0.5147, 0.5168, 0.9413], ["O", 0.418, 0.3872, 0.8985], ["O", 0.5048, 0.0602, 0.5854], ["O", 0.9857, 0.5084, 0.7317], ["O", 0.6522, 0.0979, 0.5253], ["O", 0.5831, 0.5401, 0.7462], ["O", 0.3145, 0.2719, 0.8202], ["La", 0.9249, 0.247, 0.6395], ["B", 0.2481, 0.8236, 0.5203], ["La", 0.1464, 0.3362, 0.8433], ["B", 0.5116, 0.4842, 0.6368], ["La", 0.4106, 0.2334, 0.7096], ["O", 0.8722, 0.0549, 0.6605], ["La", 0.1637, 0.6481, 0.6353], ["O", 0.4705, 0.2511, 0.7751], ["O", 0.5434, 0.569, 0.6599], ["O", 0.1842, 0.4881, 0.8921], ["B", 0.2413, 0.5271, 0.9241], ["O", 0.0006, 0.5811, 0.601], ["O", 0.4972, 0.8322, 0.7368], ["O", 0.3899, 0.3807, 0.4628], ["La", 0.6408, 0.3642, 0.7773], ["O", 0.0095, 0.2077, 0.9559], ["B", 0.9275, 0.8007, 0.9598], ["O", 0.6663, 0.8975, 0.8836], ["O", 0.5583, 0.4977, 0.5006], ["O", 0.7562, 0.214, 0.485], ["O", 0.1976, 0.0477, 0.9536], ["B", 0.4314, 0.2983, 0.9223], ["B", 0.0549, 0.148, 0.4962], ["La", 0.6356, 0.2119, 0.5881], ["O", 0.9217, 0.8348, 0.9203], ["O", 0.8379, 0.5018, 0.9056], ["O", 0.7278, 0.784, 0.6711], ["O", 0.0736, 0.8094, 0.5896], ["O", 0.3166, 0.5757, 0.6701], ["O", 0.0391, 0.7428, 0.6729], ["O", 0.4208, 0.4225, 0.6452], ["O", 0.6072, 0.3099, 0.7074], ["O", 0.0503, 0.2357, 0.5208], ["O", 0.2655, 0.1421, 0.7435], ["O", 0.1868, 0.5092, 0.9594], ["O", 0.3611, 0.7086, 0.8504], ["O", 0.4159, 0.1106, 0.818], ["La", 0.4801, 0.734, 0.6298], ["La", 0.0225, 0.6816, 0.536], ["O", 0.6595, 0.0784, 0.8347], ["O", 0.7026, 0.9275, 0.7393], ["B", 0.3998, 0.3182, 0.495], ["O", 0.3993, 0.5841, 0.7722], ["O", 0.1978, 0.4779, 0.8063], ["O", 0.493, 0.8991, 0.819], ["O", 0.7451, 0.5687, 0.9632], ["La", 0.219, 0.0655, 0.817], ["O", 0.2546, 0.9208, 0.538], ["O", 0.523, 0.7053, 0.9451], ["La", 0.3559, 0.5176, 0.8454], ["O", 0.4854, 0.3229, 0.5216], ["O", 0.6206, 0.1387, 0.9796], ["La", 0.3954, 0.0529, 0.5302], ["B", 0.4009, 0.217, 0.8051], ["O", 0.319, 0.241, 0.5005], ["B", 0.8722, 0.5226, 0.7356], ["O", 0.1395, 0.1796, 0.9041], ["La", 0.1667, 0.9944, 0.6031], ["O", 0.9892, 0.7093, 0.9669], ["La", 0.7124, 0.4679, 0.6831], ["O", 0.9034, 0.4084, 0.9825], ["O", 0.6915, 0.1551, 0.9128], ["B", 0.5127, 0.5951, 0.7713], ["La", 0.4981, 0.0461, 0.8796], ["O", 0.4278, 0.1924, 0.9131], ["O", 0.475, 0.9199, 0.4901], ["O", 0.9571, 0.9899, 0.7202], ["O", 0.7553, 0.5454, 0.6201], ["La", 0.6983, 0.9723, 0.6719], ["O", 0.0565, 0.7111, 0.8924], ["O", 0.133, 0.132, 0.4682], ["O", 0.4183, 0.0403, 0.7242], ["B", 0.5734, 0.9711, 0.587], ["La", 0.3577, 0.7807, 0.7858], ["O", 0.2928, 0.8208, 0.6282], ["O", 0.7361, 0.181, 0.782], ["O", 0.9801, 0.9778, 0.5819], ["O", 0.5248, 0.4503, 0.8218], ["La", 0.8661, 0.3309, 0.5304], ["O", 0.9149, 0.431, 0.6728], ["O", 0.1611, 0.7914, 0.4973], ["O", 0.9392, 0.51, 0.5414], ["O", 0.1997, 0.6297, 0.5615], ["B", 0.667, 0.1444, 0.4895], ["La", 0.0101, 0.5409, 0.9268], ["B", 0.0655, 0.8912, 0.8298], ["O", 0.6949, 0.7487, 0.4958], ["La", 0.5508, 0.7585, 0.8679], ["O", 0.6172, 0.6397, 0.5835], ["B", 0.7403, 0.1404, 0.8194], ["O", 0.8176, 0.1953, 0.5769], ["O", 0.6658, 0.3681, 0.539], ["O", 0.5819, 0.5515, 0.8768], ["O", 0.7217, 0.2835, 0.652], ["O", 0.0358, 0.9533, 0.7983], ["O", 0.4343, 0.8829, 0.8984], ["O", 0.6944, 0.405, 0.8465], ["O", 0.7639, 0.0296, 0.9553], ["La", 0.2734, 0.8128, 0.8991], ["La", 0.5603, 0.0121, 0.7752], ["B", 0.0029, 0.4754, 0.6916], ["O", 0.5843, 0.4552, 0.6077], ["La", 0.8724, 0.7, 0.6437], ["O", 0.0904, 0.1785, 0.616], ["La", 0.805, 0.9904, 0.8866], ["O", 0.3286, 0.7425, 0.5261], ["La", 0.1713, 0.2769, 0.5727], ["B", 0.2831, 0.8699, 0.6637], ["O", 0.192, 0.7182, 0.7531], ["La", 0.5426, 0.7309, 0.5271], ["B", 0.6018, 0.47, 0.8502], ["O", 0.2707, 0.1268, 0.5731], ["La", 0.9407, 0.1225, 0.7744], ["O", 0.8662, 0.8912, 0.4751], ["O", 0.0786, 0.1923, 0.8081], ["La", 0.82, 0.9991, 0.5452], ["O", 0.3312, 0.5892, 0.9207], ["O", 0.5575, 0.6802, 0.7933], ["O", 0.6865, 0.4073, 0.9323], ["O", 0.1716, 0.8692, 0.8373], ["La", 0.6778, 0.7437, 0.7381], ["O", 0.2054, 0.9462, 0.671], ["O", 0.5166, 0.891, 0.6702], ["O", 0.2696, 0.9546, 0.7601], ["O", 0.8858, 0.8098, 0.5737], ["B", 0.5745, 0.4006, 0.5206], ["B", 0.3035, 0.6662, 0.5566], ["O", 0.8255, 0.6118, 0.7163], ["B", 0.6883, 0.1134, 0.95], ["O", 0.0724, 0.6012, 0.4695], ["B", 0.4547, 0.8639, 0.7018], ["B", 0.657, 0.5515, 0.6018], ["O", 0.0068, 0.3203, 0.8985], ["O", 0.9934, 0.3829, 0.589], ["O", 0.5822, 0.1546, 0.6665]]}, "definitions": "The barrier for holes is the channel's valence edge less the insulator's, and that for electrons is the insulator's conduction edge less the channel's. By our own rule, the glass's valence edge passes over one filled level for every 20 anions, which in oxides usually puts it 0.2 to 0.7 eV under the highest, and with nitrogen can put it further. Its conduction edge passes over up to as many empty levels that are spread over fewer than ten atoms.", "run_times": ["r²SCAN and HSE06 on the channel's crystal in our DFT code (8 atoms): 64 s on 16 vCPUs (AMD EPYC).", "melt, quench and vibrations of the glass with PET-MAD, 6 runs (105 atoms): 2,543 to 3,599 s each on 4 vCPUs (AMD EPYC).", "r²SCAN relaxation of the glass in our DFT code, 6 runs (105 atoms): 509 to 1,582 s each on 16 vCPUs (AMD EPYC, Intel Xeon).", "levels of the glass in our DFT code, once with HSE06 and twice with dielectric-dependent PBE0, 6 runs (105 atoms): 310 to 677 s each on 16 vCPUs (AMD EPYC, Intel Xeon).", "melt and quench of the insulator on the channel with PET-MAD, 10 runs (260 atoms): 975 to 1,771 s each on 16 vCPUs (AMD EPYC).", "r²SCAN relaxation of the stack in our DFT code, 10 runs (260 atoms): 369 to 1,044 s each on 16 vCPUs (AMD EPYC, Intel Xeon)."]}